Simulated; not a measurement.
{"formula": "CrNi7", "space_group": "P4/mmm", "property": "relaxed structure and formation energy", "method": {"name": "r²SCAN", "program": "dft", "known_error": "On magnetic metals in our tests, it missed measured formation enthalpies by 0.08 eV per atom and volumes by 2% on average. Its competing phases and elements may have used one too. Put on one zero, their energies agreed within 0.13 meV per atom in nine of ten, but about one magnetic run in fifty ended in another state."}, "notes": ["A learned potential took the relaxation's first steps, and DFT finished it. No distortion of lower symmetry was looked for, except any that an order of spins or orbitals brings, so the crystal may be unstable against one.", "The hull is built from a list of measured and predicted phases of these elements, in the same method. Most of those were relaxed by a learned potential and then loosely by DFT, which in a few left the potential's cell as it was.", "In our tests the cohesive energies of 22 transition metals missed by 0.4 eV per atom on average, and a compound carries its elements' errors in proportion.", "The states at the Fermi level are averaged over about 0.1 eV.", "A label such as Ni1 counts that element's sites, in the structure's order.", "The formation energy is relative to antiferromagnetic bcc Cr and ferromagnetic fcc Ni.", "r²SCAN puts the magnetic metals Cr, Fe and Co too low in energy beside many of their compounds, so one that has been made can seem unstable, most of all where that element is among its competing phases. In our tests, the formation energies of CoSb, Co₂P, Zr₂Co, HfCo₂, FeGe, FeSi and Cr₃Si lay about 0.1 to 0.2 eV per atom above measured ones, but those of Pt's alloys with Cr or Fe (CrPt₃, FePt, FePt₃ and Fe₃Pt) lay about as far below.", "r²SCAN can give a metal moments that are too large, or that the real one lacks, and can choose the wrong order."], "structure": {"cell": {"a": 4.968, "c": 3.489}, "sites": [["Cr", "1a", 0, 0, 0], ["Ni", "1c", 0.5, 0.5, 0], ["Ni", "2f", 0, 0.5, 0], ["Ni", "4k", 0.252, 0.252, 0.5]], "relaxed_in": "r²SCAN", "before_relaxation": {"source": "a calculated one, made by putting other elements into a structure from the Materials Project or the Crystallography Open Database and relaxing it with the learned potential PET-OMat", "space_group": "P4/mmm", "cell": {"a": 4.974, "c": 3.507}, "sites": [["Cr", "1a", 0, 0, 0], ["Ni", "1c", 0.5, 0.5, 0], ["Ni", "2f", 0, 0.5, 0], ["Ni", "4k", 0.2483, 0.2483, 0.5]]}}, "values": {"formation_energy_eV_per_atom": 0.038, "energy_above_hull_meV_per_atom": 38, "cohesive_energy_eV_per_atom": 4.47, "band_gap_eV": 0.0, "states_at_fermi_level_per_eV_per_atom": 1.34, "unenhanced_sommerfeld_coefficient_mJ_per_K2_per_mol_of_atoms": 3.16, "density_g_per_cm3": 8.93, "volume_Å3_per_atom": 10.76, "magnetic_order": "ferrimagnetic", "kind_of_order_is_decided_in_this_method": true, "net_moment_μB_per_formula_unit": 0.88, "dimensions_of_bonding": 3, "is_polar": false, "nearest_neighbours_Å": {"Ni–Ni": 2.46, "Cr–Ni": 2.48}, "neighbours": {"Cr": "12 Ni (4 at 2.48 and 8 at 2.49 Å) [cuboctahedron]", "Ni1": "12 Ni (8 at 2.47 and 4 at 2.48 Å) [cuboctahedron]", "Ni2": "10 Ni at 2.48 Å and 2 Cr at 2.48 Å [cuboctahedron]", "Ni3": "10 Ni at 2.46 to 2.50 Å and 2 Cr at 2.49 Å [cuboctahedron]"}, "shortest_distances_of_other_pairs_Å": {"Cr–Cr": 3.49}, "lowest_mixture_of_other_formulas": [{"formula": "Ni", "share_of_atoms": 0.875}, {"formula": "Cr", "share_of_atoms": 0.125}], "energy_above_that_mixture_meV_per_atom": 38}, "notes_on_the_results": {"notes": ["Another structure of this formula, one from Alexandria in space group Fm-3m, lies 1 meV per atom below the crystal, which counts as a tie, and has nearly the same volume."]}, "run_times": {"relaxation_and_ground_state": ["r²SCAN single point, 8 runs: from 10 s (8 atoms, 504 k-points, light settings) to 50 s (16 atoms, 256 k-points, spin-polarised, light settings) on 4 vCPUs (AMD EPYC), summing to 3.1 min.", "r²SCAN single point, 3 runs (spin-polarised): from 21 s (32 atoms, 128 k-points, light settings) to 91 s (32 atoms, 256 k-points) on 16 vCPUs (AMD EPYC), summing to 2.2 min.", "r²SCAN relaxation, 4 runs (spin-polarised): from 12 s (8 atoms, 432 k-points, 5 steps) to 3.1 min (32 atoms, 128 k-points, 8 steps) on 16 vCPUs (AMD EPYC), summing to 3.9 min.", "r²SCAN single point, 3 runs (spin-polarised, light settings): from 21 s (16 atoms, 252 k-points) to 70 s (16 atoms, 256 k-points) on 16 vCPUs (AMD EPYC), summing to 2.7 min.", "r²SCAN single point, 2 runs (16 atoms, spin-polarised, light settings): 43 s (256 k-points) and 56 s (252 k-points) on 4 vCPUs (AMD EPYC).", "r²SCAN single point with band energies (8 atoms, 980 k-points, bands at 249 k-points, spin-polarised): 15 s on 16 vCPUs (AMD EPYC).", "Together these used 2.7 vCPU-hours."]}}